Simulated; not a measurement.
{"formula": "BaYb2CuO5", "space_group": "Pnma", "property": "the elastic constants, and the bulk, shear and Young's moduli", "method": {"name": "small strains, starting from the crystal as relaxed in r²SCAN", "program": "our DFT code", "run_in": "r²SCAN", "as_run": ["Our DFT code strained the relaxed crystal, in r²SCAN."], "in_general": "The cell is strained slightly along each independent direction, its atoms are relaxed, and the elastic constants are read from the stresses, in the ground state's own method and magnetic order. The moduli are Hill's means for a dense polycrystal at 0 K. They say how a perfect crystal gives at first, and nothing of when it yields or breaks. Our DFT code, VASP or ABINIT gives the forces and stresses, and our own scripts fit the constants to them. Outside our DFT code they also relax the atoms, and they correct VASP's stress for its cutoff."}, "notes": ["Our DFT code strained the relaxed crystal, in r²SCAN."], "caution": "Some of these results are doubtful; see the notes after them.", "values": {"bulk_modulus_in_GPa": null, "shear_modulus_in_GPa": null, "Young's_modulus_in_GPa": null}, "structure": {"cell": {"a": 12.027, "b": 5.596, "c": 7.081}, "sites": [["Ba", "4c", 0.0959, 0.25, 0.0689], ["Yb", "4c", 0.213, 0.25, 0.6152], ["Yb", "4c", 0.4264, 0.25, 0.8961], ["Cu", "4c", 0.3391, 0.25, 0.2819], ["O", "4c", 0.399, 0.25, 0.5837], ["O", "8d", 0.0682, 0.5052, 0.663], ["O", "8d", 0.2284, 0.0035, 0.3575]], "relaxed_in": "r²SCAN", "starting_structure": "a measured one from the Crystallography Open Database"}, "notes_on_the_results": {"notes": ["Stiffness: no reliable result. The energy jumps in a strained cell, as it does where the electrons end in another state, so the stresses give no reliable elastic constants.", "A linear fit to the stresses all the same gives, in GPa, C₁₁ = 247, C₁₂ = 77.2, C₁₃ = 96.8, C₂₂ = 317, C₂₃ = 65.3, C₃₃ = 204, C₄₄ = 60.4, C₅₅ = 97.1, C₆₆ = 53.8 (atoms relaxed under strains of about 1%, x along a and y in the plane of a and b). Hill's mean of those gives a bulk modulus of 137 GPa and a shear modulus of 74.4 GPa. These numbers may be far off, and don't count as results."]}, "run_times": {"this_calculation": ["Our DFT code, r²SCAN relaxation in a fixed cell for the elastic constants, with its SCF unconverged, 9 runs (36 atoms, 252 k-points, spin-polarised): 25 to 84 min each on 16 vCPUs, summing to 6.8 h.", "Our DFT code, r²SCAN relaxation in a fixed cell for the elastic constants, 7 runs (36 atoms, 252 k-points, spin-polarised): from 73 min to 4.2 h (both of those: 11 steps) on 16 vCPUs (AMD EPYC), summing to 14 h.", "Our DFT code, r²SCAN single point for the elastic constants (36 atoms, 252 k-points, spin-polarised): 56 min on 16 vCPUs (Intel Xeon).", "Together these used 355 vCPU-hours."]}}